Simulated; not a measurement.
{"formula": "ScCo8", "space_group": "I4/mmm", "property": "orbital make-up of the electronic states", "method": {"name": "r²SCAN, with Löwdin's projections of the states", "program": "our DFT code", "known_error": "In our tests on 61 crystals, our DFT code and VASP agreed within 0.05 eV on a centre and 1 point on a share nine times in ten, but another choice of orbitals often changes a share by 10 to 60% of itself, and typically moves a centre by 0.1 eV, or by 0.3 for an early metal's d and 0.7 for a metal's p."}, "notes": ["Our DFT code projects the states on free atoms' orbitals, made orthogonal by Löwdin's method, and our own script averages over energy, so counts and shares are approximate.", "A shell's centre is the mean energy of the middle 80% of its filled states, over all its element's atoms, and its marks are the means around their 10% and 90% points. Its count includes its share of the bonds, so a formally empty shell has one too.", "Energies are from the Fermi level, and states are counted down to −12 eV, or −17 for Sc 3d. A shell may have gaps between its marks, so its centre is a mean and needn't be a level. Weight in a distant band can pull a mark far out, and the centre too.", "Densities of states are of both spins, and are converged to about 5%, except beside narrow peaks and in dips. Those at the Fermi level are averaged over about 0.1 eV, so beside a steep edge they take in its tail.", "The rest of the states lies in shells that aren't named, such as most elements' outer s, or in no orbital, as between the atoms. Most metals' empty p shells aren't projected on, so their neighbours' counts and shares take in part of that weight.", "The d shell of Sc is wide enough to take in part of the neighbours' states, so its weight in the filled states and at the Fermi level can be too high.", "The remaining notes are on the crystal's structure and ground state.", "r²SCAN puts the magnetic metals Cr, Fe and Co too low in energy beside many of their compounds, so one that has been made can seem unstable, most of all where that element is among its competing phases.", "r²SCAN can give a metal moments that are too large, or that the real one lacks, and can choose the wrong order."], "values": {"filled_shells": {"Sc 3d": {"electrons_per_atom": 2.1, "centre_eV": -2.65, "lower_mark_eV": -5.1, "upper_mark_eV": -0.7}, "Co 3d": {"electrons_per_atom": 7.8, "centre_eV": -2.78, "lower_mark_eV": -4.8, "upper_mark_eV": -1.0}}, "states_at_the_fermi_level_per_eV_per_atom": 0.5, "mean_states_per_eV_per_atom_in_ranges_from_the_fermi_level": {"−1.5 to 0 eV": 1.02, "−0.3 to 0 eV": 0.52, "0 to 0.3 eV": 0.67, "0 to 1.5 eV": 1.1}, "shares_at_the_fermi_level_percent": {"Co 3d": 79, "Sc 3d": 5, "the rest": 15}, "states_at_the_fermi_level_per_eV_per_atom_of_its_element": {"Sc 3d": 0.24, "Co 3d": 0.44}}, "structure": {"cell": {"a": 7.657, "c": 3.606}, "sites": [["Sc", "2a", 0, 0, 0], ["Co", "8h", 0.3206, 0.3206, 0], ["Co", "8i", 0.3453, 0, 0]], "relaxed_in": "r²SCAN", "starting_structure": "a calculated one from the Alexandria database"}, "ground_state": {"method": "r²SCAN", "program": "our DFT code", "energy_above_hull_meV_per_atom": 86, "magnetic_order": "ferromagnetic"}, "notes_on_the_results": {"notes": ["Within 1.5 eV of the Fermi level the density of states, per eV and atom and averaged over about 0.1 eV, is highest (1.79) at the lower end of that range. Within 1.5 eV of the Fermi level it is lowest (0.50) at the Fermi level."]}, "run_times": {"this_property": ["Our DFT code, r²SCAN single point with density of states (9 atoms, 11×11×11 k-mesh, 20×20×20 k-mesh for the density of states, spin-polarised): 3.1 min on 16 vCPUs (Intel Xeon)."]}}